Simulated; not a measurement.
{"formula": "Ba3Cu2Zn2As4", "space_group": "P-3m1", "property": "band gap", "method": {"name": "HSE06, without phonons or spin–orbit coupling, but for the values that name the coupling", "program": "dft", "known_error": "In our tests on 80 compounds of Cu or Ag, HSE06 missed the measured gap by 0.35 eV on average, and was usually too narrow."}, "notes": ["The change that spin–orbit coupling makes to the gap is from HSE06 made self-consistent with it."], "caution": "The crystal's structure or ground state is in some doubt; see the notes after the results.", "values": {"band_gap_eV": 0.42, "gap_type": "direct", "valence_top_at": "Γ", "conduction_bottom_at": "Γ", "least_direct_gap_eV": 0.42, "band_gap_with_spin_orbit_eV": 0.36, "least_direct_gap_with_spin_orbit_eV": 0.36}, "structure": {"cell": {"a": 4.295, "c": 16.722}, "sites": [["Ba", "1a", 0, 0, 0], ["Ba", "2c", 0, 0, 0.2753], ["Cu", "2d", "1/3", "2/3", 0.1381], ["Zn", "2d", "1/3", "2/3", 0.5566], ["As", "2d", "1/3", "2/3", 0.4027], ["As", "2d", "1/3", "2/3", 0.8624]], "relaxed_in": "r²SCAN+rVV10", "starting_structure": "a calculated one from the Alexandria database"}, "ground_state": {"method": "r²SCAN+rVV10", "program": "dft", "energy_above_hull_meV_per_atom": 21, "band_gap_eV": 0.0, "magnetic_order": "none"}, "notes_on_the_results": {"notes": ["The conduction bands are as low at A, to within 0.01 eV.", "The remaining notes are on the crystal's structure and ground state.", "The ground state's bands, in r²SCAN+rVV10, touch or overlap only slightly, and that functional can close a real gap."]}, "run_times": {"this_property": ["HSE06 single point with band energies, 4 runs (11 atoms): from 25 s (36 k-points, bands at 2 k-points) to 54 s (98 k-points, bands at 2 k-points) on 16 vCPUs (AMD EPYC), summing to 2.6 min.", "r²SCAN+SOC single point with band energies (11 atoms, 144 k-points, with a search for the band edges over many further k-points): 27 s on 16 vCPUs (AMD EPYC).", "HSE06+SOC single point with band energies, 3 runs (11 atoms, 36 k-points): from 2.3 min (bands at 3 k-points) to 2.6 min (bands at 2 k-points) on 32 vCPUs (AMD EPYC), summing to 7.3 min.", "r²SCAN single point, 2 runs (11 atoms): 7 s (36 k-points) and 24 s (441 k-points) on 4 vCPUs (AMD EPYC).", "r²SCAN single point with band energies, 2 runs (11 atoms, 225 k-points): 14 s (bands at 111 k-points) and 25 s (bands at 308 k-points) on 16 vCPUs (AMD EPYC).", "r²SCAN single point with band energies, 2 runs (11 atoms, 225 k-points): 13 s (bands at 8 k-points) and 13 s (bands at 6 k-points) on 4 vCPUs (AMD EPYC).", "Together these used 4.9 vCPU-hours."]}}